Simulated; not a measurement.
{"formula": "Sc4Pd2Pt3", "space_group": "C2/m", "property": "relaxed structure and formation energy", "method": {"name": "r²SCAN", "program": "our DFT code", "known_error": "On alloys and other crystals with few anions or none in our tests, it missed measured formation enthalpies by 0.05 eV per atom and volumes by 1.5% on average. Its competing phases and elements may have used any of our builds. Put on one zero, their energies agreed within 0.13 meV per atom in nine of ten, but about one magnetic run in fifty ended in another state."}, "notes": ["A learned potential took the relaxation's first steps, and DFT finished it. No distortion of lower symmetry was looked for, except any that an order of spins or orbitals brings, so the crystal may be unstable against one.", "The values with spin–orbit coupling rest on a further run, with no atom moved. All the others leave it out. In our tests on six compounds, our DFT code and VASP differed by 0.01 eV per atom on average in the coupling's effect on the formation energy.", "The hull is built from a list of measured and predicted phases of these elements, in the same method. Most of those were relaxed by a learned potential and then loosely by DFT, which in a few left the potential's cell as it was.", "In our tests the cohesive energies of 22 transition metals missed by 0.4 eV per atom on average, and a compound carries its elements' errors in proportion.", "The states at the Fermi level are averaged over about 0.1 eV.", "A label such as Sc1 counts that element's sites, in the structure's order.", "The formation energy is relative to hcp Sc (ferromagnetic in r²SCAN, unlike the real metal; the moments lower that metal by about 40 meV per Sc atom), fcc Pd (ferromagnetic in r²SCAN, unlike the real metal; the moments lower that metal by about 10 meV per Pd atom) and fcc Pt.", "Our list of phases has no other structure of this formula, so none was compared."], "structure": {"cell": {"a": 8.714, "b": 4.21, "c": 8.609, "beta": 98.85}, "sites": [["Sc", "4i", 0.0376, 0, 0.3415], ["Sc", "4i", 0.3442, 0, 0.1144], ["Pd", "4i", 0.3158, 0, 0.7839], ["Pt", "2a", 0, 0, 0], ["Pt", "4i", 0.3451, 0, 0.4293]], "relaxed_in": "r²SCAN", "before_relaxation": {"source": "a calculated one from the Alexandria database", "space_group": "C2/m", "cell": {"a": 8.746, "b": 4.243, "c": 8.655, "beta": 98.96}, "sites": [["Sc", "4i", 0.0359, 0, 0.341], ["Sc", "4i", 0.3437, 0, 0.1143], ["Pd", "4i", 0.3162, 0, 0.784], ["Pt", "2a", 0, 0, 0], ["Pt", "4i", 0.3443, 0, 0.43]]}}, "values": {"formation_energy_eV_per_atom": -1.086, "energy_above_hull_meV_per_atom": 97, "cohesive_energy_eV_per_atom": 5.68, "band_gap_eV": 0.0, "states_at_fermi_level_per_eV_per_atom": 0.54, "unenhanced_sommerfeld_coefficient_mJ_per_K2_per_mol_of_atoms": 1.28, "density_g_per_cm3": 10.41, "volume_Å3_per_atom": 17.34, "magnetic_order": "none", "formation_energy_with_spin_orbit_eV_per_atom": -1.069, "band_gap_with_spin_orbit_eV": 0.0, "states_at_fermi_level_with_spin_orbit_per_eV_per_atom": 0.51, "dimensions_of_bonding": 3, "is_polar": false, "nearest_neighbours_Å": {"Sc–Pt": 2.67, "Sc–Pd": 2.74}, "neighbours": {"Sc1": "6 Pt at 2.67 to 2.96 Å, 3 Pd (2 at 2.77 and 1 at 3.10 Å) and 4 Sc (1 at 2.90, 2 at 3.18 and 1 at 3.55 Å)", "Sc2": "4 Pt (1 at 2.71, 2 at 2.77 and 1 at 3.01 Å), 4 Pd (2 at 2.74, 1 at 2.82 and 1 at 2.96 Å) and 6 Sc at 3.16 to 3.59 Å", "Pd": "7 Sc at 2.74 to 3.10 Å and 5 Pt (2 at 3.00, 2 at 3.09 and 1 at 3.10 Å)", "Pt1": "8 Sc (4 at 2.77, 2 at 2.91 and 2 at 3.01 Å) and 4 Pd at 3.09 Å", "Pt2": "6 Sc at 2.67 to 2.96 Å, 3 Pt (1 at 2.79 and 2 at 3.05 Å) and 3 Pd (2 at 3.00 and 1 at 3.10 Å) [cuboctahedron]"}, "lowest_mixture_of_other_formulas": [{"formula": "ScPt", "space_group": "Cmcm", "share_of_atoms": 0.593, "formation_energy_eV_per_atom": -1.32, "structure_is_from": "OQMD"}, {"formula": "Sc2Pd5", "space_group": "Pnma", "share_of_atoms": 0.259, "formation_energy_eV_per_atom": -0.899, "structure_is_by_analogy": true}, {"formula": "Sc2PdPt", "space_group": "Fm-3m", "share_of_atoms": 0.148, "formation_energy_eV_per_atom": -1.134, "structure_is_from": "the Materials Project"}], "energy_above_that_mixture_meV_per_atom": 97}, "notes_on_the_results": {"notes": ["The ScPt in the mixture lies 15 meV per atom below a measured form, which is in space group Pm-3m (COD 1523662).", "No lower state came from starting with parallel or opposed spins."]}, "run_times": {"relaxation_and_ground_state": ["The learned potential PET-MAD, first guess at the structure, which DFT may not use (9 atoms): 10 s on 4 vCPUs (Intel Xeon).", "Our DFT code, r²SCAN single point, 2 runs (9 atoms): 16 s (240 k-points, light settings) and 19 s (72 k-points, spin-polarised) on 4 vCPUs (Intel Xeon).", "Our DFT code, r²SCAN single point, 9 runs: from 9 s (9 atoms, 240 k-points, spin-polarised, light settings) to 24 s (18 atoms, 120 k-points, spin-polarised, light settings) on 16 vCPUs, summing to 1.8 min.", "Our DFT code, r²SCAN relaxation (9 atoms, 288 k-points, 5 steps): 17 s on 16 vCPUs (Intel Xeon).", "Our DFT code, r²SCAN single point with band energies (9 atoms, 300 k-points, bands at 368 k-points): 14 s on 16 vCPUs (AMD EPYC).", "Our DFT code, r²SCAN single point with density of states (9 atoms, 144 k-points, 1,152-point k-mesh for the density of states): 10 s on 16 vCPUs (Intel Xeon).", "Our DFT code, r²SCAN+SOC single point with density of states (9 atoms, 144 k-points, 1,152-point k-mesh for the density of states): 69 s on 16 vCPUs (Intel Xeon).", "Together these used 62 vCPU-minutes."]}}